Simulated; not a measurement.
{"formula": "Sr2ZnMoO6", "space_group": "Fm-3m", "property": "Seebeck coefficient against doping and temperature", "of": {"carriers": "electrons"}, "method": {"name": "Boltzmann equation at a constant relaxation time, on HSE06's bands with spin–orbit coupling, as our own script fitted them to its levels and r²SCAN's", "program": "The DFT code and BoltzTraP2 26.3.1", "known_error": "In our only tests with gaps over 1 eV in r²SCAN, on three oxides and TiCoSb, whose gaps reach 2.2 eV, it fell short of all 14 measured coefficients, typically by a third."}, "notes": ["BoltzTraP2 interpolated the bands from 159 k-points that symmetry leaves distinct, and misses further points near the edges by about 2 meV.", "Each mass is that of one parabolic band with as many electrons and the same conductivity or Seebeck coefficient.", "While one sign of carrier conducts, the coefficient depends on how the relaxation time changes with energy, and not on its length. The second set of values has scattering in proportion to the density of states, which in doped crystals missed measurements by more, nearly always falling short, and sometimes had the wrong sign.", "Doping only moves the Fermi level in the static crystal's bands, which is crude at 10²¹ per cm³. Phonon drag and polarons are left out, and whether the crystal can be so doped or so heated isn't calculated.", "The remaining notes are on the crystal's structure and ground state.", "A real form can lie above another if it is made at high pressure or temperature. DFT can also misrank two forms, as r²SCAN puts rutile above anatase, and hcp Co above bcc.", "The gap in r²SCAN is typically 20 to 30% too narrow, by our tests."], "caution": "Some of these results are doubtful; see the notes after them.", "values": {"net_doping_per_cm3": [1e+18, 1e+19, 1e+20, 1e+21], "seebeck_coefficient_microvolt_per_K": {"300 K": [-674, -476, -282, -114], "600 K": [-764, -566, -369, -181], "900 K": [-809, -611, -413, -218]}, "seebeck_coefficient_with_scattering_by_density_of_states_microvolt_per_K": {"300 K": [-616, -418, -227, -67], "600 K": [-704, -506, -309, -124], "900 K": [-754, -556, -358, -166]}, "conductivity_over_relaxation_time_1e18_per_ohm_m_s": {"300 K": [0.017, 0.17, 1.7, 16], "600 K": [0.015, 0.15, 1.5, 14], "900 K": [0.012, 0.12, 1.2, 11]}, "fermi_level_above_the_conduction_band_bottom_eV": {"300 K": [-0.14, -0.08, -0.01, 0.08], "600 K": [-0.33, -0.22, -0.1, 0.04], "900 K": [-0.56, -0.38, -0.2, -0.01]}, "conductivity_mass_in_electron_masses": {"300 K": [1.6, 1.6, 1.6, 1.7], "600 K": [1.9, 1.9, 1.9, 2.0], "900 K": [2.3, 2.3, 2.3, 2.5]}, "seebeck_mass_in_electron_masses": {"300 K": [4.1, 4.1, 4.1, 4.2], "600 K": [4.1, 4.1, 4.1, 4.0], "900 K": [3.8, 3.8, 3.8, 3.7]}, "highest_power_factor_over_relaxation_time_1e10_W_per_m_K2_s": {"300 K": 21, "600 K": 45, "900 K": 54}, "doping_at_that_power_factor_per_cm3": {"300 K": 7e+20, "600 K": 1e+21, "900 K": 1e+21}, "seebeck_coefficient_at_that_power_factor_microvolt_per_K": {"300 K": -138, "600 K": -181, "900 K": -218}, "gap_of_these_bands_eV": 3.51}, "structure": {"cell": {"a": 7.927}, "sites": [["Sr", "8c", 0.25, 0.25, 0.25], ["Zn", "4a", 0, 0, 0], ["Mo", "4b", 0.5, 0.5, 0.5], ["O", "24e", 0.2594, 0, 0]], "relaxed_in": "r²SCAN", "starting_structure": "a calculated one from the Materials Project"}, "ground_state": {"method": "r²SCAN", "program": "dft", "energy_above_hull_meV_per_atom": 13, "magnetic_order": "none"}, "notes_on_the_results": {"notes": ["The bands are r²SCAN's, corrected by a fit to HSE06's own levels at 38 k-points. Near the edges the fit misses a point that is left out of it by about 7 meV, on average.", "The bands have a gap of 3.51 eV, against a gap of 2.35 eV in r²SCAN with spin–orbit coupling.", "Within 0.3 eV of their bottom, the conduction bands have minima at X (3 valleys), at Γ (one valley, 0.18 eV higher) and at Γ (one valley, 0.30 eV higher). Valleys with a barrier of under 15 meV between them count as one.", "The highest power factor is sought among the dopings of 10¹⁷ to 10²¹ per cm³ that give the coefficient the carriers' own sign, and leave the Fermi level within 0.5 eV of the gap. At 600 and 900 K it is still rising at one of those limits.", "The remaining notes are on the crystal's structure and ground state.", "Another structure of this formula, a measured one (COD 1563082) in space group I4/m, lies 11 meV per atom below the crystal."]}, "run_times": {"this_property": ["r²SCAN+SOC single point with band energies, 3 runs (10 atoms, 4×4×4 k-mesh): from 15 s (bands at 8 k-points) to 21 s (bands at 17 k-points) on 4 vCPUs (Intel Xeon), summing to 54 s.", "r²SCAN+SOC single point with band energies, 2 runs (10 atoms, 4×4×4 k-mesh): 17 s (bands at 98 k-points) and 24 s (bands at 105 k-points) on 16 vCPUs (Intel Xeon).", "Gaussian-process model of a hybrid's correction to the bands, 3 runs: 2 s each on 4 vCPUs (AMD EPYC), summing to 6 s.", "HSE06+SOC single point with band energies, 2 runs (10 atoms, 4×4×4 k-mesh, light settings): 32 s (bands at 18 k-points) and 69 s (bands at 12 k-points) on 16 vCPUs.", "BoltzTraP2, band interpolation and Boltzmann transport (10 atoms, 9 bands, 159 irreducible k-points): 6 s on 4 vCPUs (AMD EPYC).", "BoltzTraP2, band interpolation and search for valleys (10 atoms, 9 bands, 159 irreducible k-points): 3 s on 4 vCPUs (AMD EPYC).", "Together these used 42 vCPU-minutes."]}}